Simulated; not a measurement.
{"formula": "Mn4SnS8", "space_group": "R-3m", "property": "magnetocrystalline anisotropy and orbital moments", "method": {"name": "r²SCAN with spin–orbit coupling, in the projected form, by second variation, summed by tetrahedra, without the spins' canting", "program": "dft", "known_error": "On 20 ferromagnetic metals in our tests, given their measured structures and orders, it had the measured easy direction for 16 and the anisotropy constant within a factor of two for 10, but another order can reverse its sign. r²SCAN has no unique form for spins that can tilt. On 60 random magnets with small cells, in the DFT code but with smearing, older PAW data and coarser k-meshes, the spin–orbit part in its multicollinear form, which we trust less, differed from the projected form's by a median of 21%, and had the other sign for 6."}, "notes": ["The anisotropy is for 0 K, and includes the dipolar energy. We haven't tested the orbital moments against measurements.", "An element's sites are numbered as they come in the structure.", "The remaining notes are on the crystal's structure and ground state.", "Without a U, r²SCAN can turn an insulating sulfide or selenide with moments into a metal, as r²SCAN did GaV₄S₈ in our tests, though most such metals had no gap in HSE06 either.", "r²SCAN can give a metal moments that are too large, or that the real one lacks, and can choose the wrong order."], "structure": {"cell": {"a": 6.968, "c": 19.128}, "sites": [["Mn", "3a", 0, 0, 0], ["Mn", "9e", 0.5, 0, 0], ["Sn", "3b", 0, 0, 0.5], ["S", "6c", 0, 0, 0.2668], ["S", "18h", 0.1637, 0.8363, 0.596]], "relaxed_in": "r²SCAN", "starting_structure": "a calculated one from the Alexandria database"}, "values": {"anisotropy_constant_MJ_per_m3": -0.048, "anisotropy_energy_meV_per_magnetic_atom": -0.02, "easy_plane_at_right_angles_to": "c", "direction_is_clear_of_the_k_point_error": true, "field_that_turns_it_out_of_the_plane_T": 0.2, "spin_magnetisation_T": 0.61, "orbital_moments_μB": {"spins along c": {"Mn1": 0.006, "Mn2": 0.003, "Sn": 0.006}, "spins along a": {"Mn1": 0.006, "Mn2": 0.002, "Sn": 0.006}}}, "ground_state": {"method": "r²SCAN", "program": "dft", "energy_above_hull_meV_per_atom": 66, "magnetic_order": "ferromagnetic"}, "notes_on_the_results": {"notes": ["Spin–orbit coupling is added to the collinear state by second variation. In r²SCAN the spin moments within atomic spheres are Mn1 3.98, Mn2 3.34, S1 −0.14, S2 −0.09 μB.", "The spins lie in the plane at right angles to c. Along c they cost 0.0201 meV per magnetic atom more, so K = −0.048 MJ/m³, to within about 0.001 from the k-points and how they are summed.", "In meV per magnetic atom, the energy along a less that along c is made of +0.048 from spin–orbit coupling in second variation with smearing, +0.001 from removing the smearing and −0.069 from the dipolar fields between the atoms (without a sample's shape). Half the change in each element's spin–orbit energy is Mn +0.027, Sn +0.006, S +0.015. That splits what two elements cause together equally between them, and would add up to the first part if second order were exact.", "Orbital moments are means over a site's atoms, projected on orthogonalised (Löwdin) atomic orbitals, in second variation, and positive where parallel to the atom's spin.", "As a magnet it has no easy axis, and so no magnetic hardness.", "The dipolar part is summed over the spin density of the run without spin–orbit coupling. It leaves out each atom's field on itself, taking an atom to be all the points that lie nearest to it. With touching spheres as the atoms, it would be −0.067 meV per magnetic atom, in place of −0.069.", "In its projected form, r²SCAN sees the spin density only along the direction that is being tested, so a tilt of the spins away from that direction has no exchange field. Symmetry lets the spins cant when they lie along some of these directions. The projected form leaves out the energy of that canting, which can exceed the whole anisotropy, and reverse its sign.", "The finest k-mesh has 1,568 points. The directions' energies are summed on it by tetrahedra, which have no smearing but converge more slowly with the k-mesh. The density, the spin and orbital moments and the elements' shares have a Gaussian smearing of 0.1 eV. The PAW data and the cutoff, of 528 eV, are the defaults of the DFT code."]}, "run_times": {"this_property": ["r²SCAN single point (13 atoms, 196 k-points, spin-polarised): 22 s on 4 vCPUs (Intel Xeon).", "NumPy and SciPy, dipolar sum over the spin density: 10 s on 4 vCPUs (Intel Xeon).", "r²SCAN single point with force-theorem magnetic anisotropy, continued from the converged state (13 atoms, 196 k-points, 1,568-point k-mesh for the non-self-consistent bands, spin-polarised): 3.0 min on 4 vCPUs (Intel Xeon).", "Together these used 14 vCPU-minutes."]}}